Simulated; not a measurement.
{"material": "Hf0.5Zr0.5O2 with Mg on 6.25% of the cation sites and compensating vacancies on 3.12% of the O sites, as a (111) film at -2% biaxial strain", "series": ["Hf0.5Zr0.5O2 with n Mg on cation sites and n anion vacancies, in a cell of 32 formula units, as a (111) film at -2% strain: the number n changes", "Hf0.5Zr0.5O2 with 2 X on cation sites and 2 anion vacancies, in a cell of 32 formula units, as a (111) film at -2% strain: the element X changes", "Hf0.5Zr0.5O2 with 2 Mg on cation sites and 2 anion vacancies, in a cell of 32 formula units, as a (111) film: the strain changes", "Fluorite oxides with 2 Mg on cation sites and 2 anion vacancies, in a cell of 32 formula units, as a (111) film at -2% strain: the host changes"], "method": "Plane-wave PAW DFT in our DFT code, with static nuclei, in a neutral periodic cell of 32 formula units, Hf15Zr15Mg2O62. Structures were searched with the learned potential PET-MAD, which also proposed the steps, and relaxed on r²SCAN+rVV10's forces at the k-point (¼, ¼, ¼). Values in r²SCAN, PBEsol and LDA are each relaxed again in that functional, on its own lattice, and HSE06's are single points on the r²SCAN+rVV10 structures. Energies, gaps and charges are taken on four k-points that include Γ, after a search for lower electronic states, which also tries spin in the main method, and in the others if the gap is narrow. A gap is between the last filled and the first empty level there, a defect's included. The smooth cutoff is centred at 570 eV, or 510 eV in HSE06. The film is a bulk cell with no surfaces, whose plane is held at this strain from the same composition's stress-free polar phase (positive is tensile). It can stretch and shear out of that plane. The polar phase's long axis is a, its polar and spacer layers alternate along b, and its polar axis is c. Space groups are those of the pure oxides. The starting state was tested for a plateau by relaxing its atoms further, towards 0.001 eV/Å, and then its cell if they moved, and any fall of over 0.5 meV per formula unit was kept. The reversed states and any minimum on a route weren't tested so. The cations are in one fixed quasi-random arrangement. Coordinations are Hoppe's effective ones, with their weighted bond lengths. The dopants' and vacancies' sites aren't searched again in the reversed state, so it can differ in energy. Uniform reversal is a climbing elastic band on which the rows of anions along c are held in step, as is the ions' net shift along a and b. The atoms are otherwise free. A barrier is its top over the starting state. That top wasn't tested for a second unstable direction, so a lower way may lie beside it. The polarisation is half the charge that a reversal moves along c, by Berry phases. Those phases, and the images' and the reversed state's energies, are at (¼, ¼, ¼). The steepest slope is the field along c at which the band's own path would run downhill throughout. Nothing is relaxed in a field, so it only estimates the intrinsic coercive field. Real films switch by nuclei and moving walls, at lower fields. The free path holds no atoms, and its barrier depends on the cell's size. It was searched with PET-MAD, on which its way between the saddles rests. The other methods have only the saddle that is highest in the main one.", "known_errors": ["The checks against measurements give mean differences, for r²SCAN+rVV10 unless another method is named. Our marks were set beforehand. A value's is in brackets, and changes between compositions or stresses have to be within 50% of their size, with 80% going the right way.", "The polarisation by the tetragonal route, against spontaneous ones inferred from Y-doped HfO2 films: 12% off on 3 values (mark 20%). This met our marks.", "That polarisation, against √3 times the remanent one of (111) HfO2 films with Ce, Y or Zr: 2.1 times as large on 5 values (mark 20%); the changes are 46% off; 2 of 2 go the right way. This missed our marks. A remanent value counts only the part of a film that is polar and switches.", "The steepest slope of a uniform reversal's energy against its polarisation, on the route where it's least, against the coercive fields along c of (111) HfO2 films with Ce, Y or Zr: 7.7 times as large on 5 values (mark 50%). This missed our marks. Films switch by nuclei and moving walls.", "Barriers have no measured values. Other dopants weren't checked, nor the effects of vacancies or strain.", "VASP's r²SCAN+rVV10 differs by 4% on 22 barriers (of 74 meV per formula unit on average).", "In undoped crystals, on 24 barriers (of 106 meV per formula unit on average), the differences from the RPA are 5% for r²SCAN+rVV10, 7% for r²SCAN, 5% for PBEsol, 9% for LDA and 12% for HSE06.", "The free path is searched twice, the second time harder, and the lower sound one is kept. ", "Our DFT code warns that the Berry phases' mesh is coarse, but 2×2×4 k-points changed 15 polarisations by 0.3% at most.", "Another quasi-random arrangement of the dopants changed 48 uniform barriers by 11% on average, and 37 meV per formula unit at most."], "starting_state": {"r²SCAN+rVV10": {"a_b_c_A": [5.188, 5.02, 5.038], "angles_deg": [88.4, 88.5, 88.4], "volume_per_cation_site_A3": 32.77, "by_element": {"Mg": {"coordination": 5.4, "bond_A": 2.075, "bader_charge_e": 1.77}, "Hf": {"coordination": 6.6, "bond_A": 2.111, "bader_charge_e": 2.72}, "Zr": {"coordination": 6.6, "bond_A": 2.129, "bader_charge_e": 2.68}, "O": {"coordination": 3.4, "bond_A": 2.117, "bader_charge_e": -1.36}}, "mean_anion_shifts_from_fluorite_A": {"tetragonal_along_a": 0.312, "polar_along_c": 0.246, "antipolar_along_c": 0.245}, "mean_stress_in_the_plane_GPa": -7.3}, "gap_eV": {"r²SCAN+rVV10": 4.28, "HSE06": 5.41}}, "uniform_reversal": {"by the tetragonal structure": {"motion": "The threefold oxygens go back through their fluorite sites, and the same layers end polar.", "barrier_meV_per_formula_unit": {"r²SCAN+rVV10": 23.0, "r²SCAN": 24.6, "HSE06": 20.2}, "polarisation_uC_per_cm2": {"r²SCAN+rVV10": 44.2, "r²SCAN": 43.6, "PBEsol": 44.9, "LDA": 45.3}, "steepest_slope_as_a_field_there_and_back_MV_per_cm": {"r²SCAN+rVV10": [8.6, 6.5], "r²SCAN": [8.7, 7.6], "PBEsol": [8.5, 7.1], "LDA": [8.5, 7.0]}, "reversed_state's_energy_meV_per_formula_unit": {"r²SCAN+rVV10": 14.0, "r²SCAN": 14.5, "PBEsol": 13.7, "LDA": 12.7}, "r²SCAN+rVV10": {"tetragonal_minimum": "a distorted one, in which only 62% of the Hf and Zr that could have eight bonds keep them", "polarisation_normal_to_the_film_uC_per_cm2": 26.4, "anions'_mean_travel_against_the_cations_A": 0.474, "effective_charge_of_an_anion_over_that_travel_e": -1.97, "images": {"charge_switched_uC_per_cm2": [0.0, 6.0, 13.1, 21.5, 33.0, 43.1, 49.1, 55.5, 62.5, 69.8, 76.5, 83.2, 88.5], "energy_meV_per_formula_unit": [0.0, 6.3, 18.1, 23.2, 16.4, 4.2, -1.5, 4.3, 13.6, 18.6, 19.8, 16.8, 14.0], "largest_force_left_eV_per_A": 0.05}}, "top": {"r²SCAN+rVV10": {"a_b_c_A": [5.184, 5.048, 5.045], "angles_deg": [88.1, 88.5, 88.1], "volume_per_cation_site_A3": 32.96, "by_element": {"Mg": {"coordination": 5.5, "bond_A": 2.105, "bader_charge_e": 1.77}, "Hf": {"coordination": 6.4, "bond_A": 2.114, "bader_charge_e": 2.72}, "Zr": {"coordination": 6.4, "bond_A": 2.131, "bader_charge_e": 2.69}, "O": {"coordination": 3.3, "bond_A": 2.122, "bader_charge_e": -1.37}}, "mean_anion_shifts_from_fluorite_A": {"tetragonal_along_a": 0.266, "polar_along_c": 0.124, "antipolar_along_c": 0.101}, "mean_stress_in_the_plane_GPa": -4.7}, "gap_eV": {"r²SCAN+rVV10": 4.4, "HSE06": 5.52}}}, "with the layers changing roles": {"motion": "The spacer layers turn polar as the polar ones turn into spacers. Halfway is the Pbcn structure, or the tetragonal one where the antipolar shift vanishes.", "no_band_to_a_reversed_state": "In r²SCAN+rVV10 the reversed state relaxed to a structure nearer to the tetragonal phase. It ended 0.23 Å rms from the pure tetragonal phase, with 0 atoms over 0.7 Å from its sites, and 11% of the way to the antipolar phase."}, "across the cation planes": {"motion": "The threefold oxygens go on through a plane of cations, by the Pbcm structure. That moves charge the opposite way to the other two routes.", "barrier_meV_per_formula_unit": {"r²SCAN+rVV10": 142.8, "r²SCAN": 152.7, "PBEsol": 141.4, "LDA": 139.8, "HSE06": 165.7}, "polarisation_uC_per_cm2": {"r²SCAN+rVV10": 69.5, "r²SCAN": 70.0, "PBEsol": 69.1, "LDA": 69.9}, "steepest_slope_as_a_field_there_and_back_MV_per_cm": {"r²SCAN+rVV10": [20.9, 15.2], "r²SCAN": [21.6, 15.7], "PBEsol": [21.2, 15.9], "LDA": [22.4, 16.2]}, "reversed_state's_energy_meV_per_formula_unit": {"r²SCAN+rVV10": 9.9, "r²SCAN": 10.5, "PBEsol": 9.7, "LDA": 9.5}, "r²SCAN+rVV10": {"polarisation_normal_to_the_film_uC_per_cm2": 41.5, "anions'_mean_travel_against_the_cations_A": 0.736, "effective_charge_of_an_anion_over_that_travel_e": -1.99, "images": {"charge_switched_uC_per_cm2": [0.0, 7.1, 17.1, 29.1, 45.6, 66.7, 86.6, 104.3, 119.4, 130.5, 138.9], "energy_meV_per_formula_unit": [0.0, 7.2, 43.8, 91.4, 127.6, 142.9, 129.0, 87.6, 42.5, 18.7, 9.9], "largest_force_left_eV_per_A": 0.04}}, "top": {"r²SCAN+rVV10": {"a_b_c_A": [5.208, 4.973, 5.002], "angles_deg": [89.4, 88.7, 88.6], "volume_per_cation_site_A3": 32.36, "by_element": {"Mg": {"coordination": 5.4, "bond_A": 2.068, "bader_charge_e": 1.76}, "Hf": {"coordination": 6.2, "bond_A": 2.105, "bader_charge_e": 2.71}, "Zr": {"coordination": 6.1, "bond_A": 2.116, "bader_charge_e": 2.66}, "O": {"coordination": 3.1, "bond_A": 2.1, "bader_charge_e": -1.36}}, "mean_anion_shifts_from_fluorite_A": {"tetragonal_along_a": 0.336, "polar_along_c": 0.589, "antipolar_along_c": 0.588}, "mean_stress_in_the_plane_GPa": -4.9}, "gap_eV": {"r²SCAN+rVV10": 3.91, "HSE06": 4.98}}}}, "easiest_uniform_route": {"r²SCAN+rVV10": "by the tetragonal structure", "r²SCAN": "by the tetragonal structure", "LDA": "by the tetragonal structure", "HSE06": "by the tetragonal structure"}, "lowest_free_path_found": {"search": "PET-MAD relaxed 8 paths, towards 2 reversed states. The one that was kept, by its r²SCAN+rVV10 top, began as the route by the tetragonal structure, taken as a moving front. It has 3 high summits in PET-MAD, of which r²SCAN+rVV10 refined 1.", "barrier_meV_per_formula_unit": {"r²SCAN+rVV10": 17.7, "r²SCAN": 17.6, "PBEsol": 16.3, "LDA": 14.8, "HSE06": 13.8}, "PET-MAD": {"deepest_well_on_the_way_under_both_polar_states_meV_per_formula_unit": 2}, "r²SCAN+rVV10": {"barrier_eV_per_cell": 0.57, "barrier_over_the_lowest_uniform_one": 0.77, "rows_of_oxygen_at_the_top": {"under a fifth of the way": 0, "on their way": 2, "over four fifths of the way": 6}}, "top": {"r²SCAN+rVV10": {"a_b_c_A": [5.164, 5.041, 5.071], "angles_deg": [87.9, 88.4, 88.4], "volume_per_cation_site_A3": 32.95, "by_element": {"Mg": {"coordination": 5.4, "bond_A": 2.109, "bader_charge_e": 1.77}, "Hf": {"coordination": 6.5, "bond_A": 2.113, "bader_charge_e": 2.72}, "Zr": {"coordination": 6.6, "bond_A": 2.131, "bader_charge_e": 2.69}, "O": {"coordination": 3.4, "bond_A": 2.122, "bader_charge_e": -1.37}}, "mean_anion_shifts_from_fluorite_A": {"tetragonal_along_a": 0.278, "polar_along_c": -0.157, "antipolar_along_c": -0.146}, "mean_stress_in_the_plane_GPa": -5.5}, "gap_eV": {"r²SCAN+rVV10": 4.37, "HSE06": 5.52}}}, "changes": {"from": "Hf0.5Zr0.5O2 with Mg on 6.25% of the cation sites and compensating vacancies on 3.12% of the O sites, as a (111) film at 0% biaxial strain", "the barrier to uniform reversal by the tetragonal structure, in meV per formula unit": {"r²SCAN+rVV10": -9.7, "LDA": -9.0, "HSE06": -13.1, "methods_agree_on_the_sign": "yes"}, "the barrier to uniform reversal across the cation planes, in meV per formula unit": {"r²SCAN+rVV10": -19.4, "r²SCAN": -17.8, "PBEsol": -18.2, "HSE06": -17.5, "methods_agree_on_the_sign": "yes"}, "the barrier on the lowest free path found, in meV per formula unit": {"r²SCAN+rVV10": -8.7, "r²SCAN": -9.0, "PBEsol": -8.0, "LDA": -5.9, "HSE06": -10.3, "methods_agree_on_the_sign": "yes"}, "the polarisation that reverses by the tetragonal structure, in μC/cm²": {"r²SCAN+rVV10": -1.3, "r²SCAN": -0.8, "PBEsol": -1.4, "LDA": -2.3, "methods_agree_on_the_sign": "yes"}, "the polarisation that reverses across the cation planes, in μC/cm²": {"r²SCAN+rVV10": 0.1, "r²SCAN": 0.0, "PBEsol": 0.2, "LDA": 0.5, "methods_agree_on_the_sign": "too close to tell"}}, "r²SCAN+rVV10_structure_at_the_top_by_the_tetragonal_structure": {"cell_A": [[10.366, 0.206, 0.136], [0.135, 10.095, 0.136], [0.135, 0.206, 10.088]], "fractional_positions": {"Mg": "0.0171 0.0349 0.0061; 0.2402 0.5100 0.2554", "Hf": "0.0109 0.0033 0.5007; 0.9897 0.2356 0.7547; 0.0144 0.4935 0.5048; 0.9799 0.7317 0.2689; 0.2522 0.2549 0.5125; 0.2499 0.7486 0.5031; 0.4882 0.2533 0.2556; 0.4894 0.2478 0.7500; 0.5023 0.4991 0.0074; 0.5023 0.5046 0.5021; 0.4750 0.7379 0.2521; 0.7389 0.0141 0.7548; 0.7665 0.2447 0.0103; 0.7622 0.2477 0.5063; 0.7447 0.7444 0.0272", "Zr": "0.9957 0.2441 0.2540; 0.0069 0.5056 0.0086; 0.9987 0.7321 0.7433; 0.2610 0.0120 0.2700; 0.2464 0.0084 0.7726; 0.2574 0.2528 0.0170; 0.2492 0.5017 0.7613; 0.2538 0.7461 0.0027; 0.5131 0.0047 0.0055; 0.5077 0.0086 0.5044; 0.4860 0.7448 0.7495; 0.7505 0.0054 0.2551; 0.7390 0.5014 0.2601; 0.7420 0.5054 0.7621; 0.7559 0.7526 0.5172", "O": "0.1469 0.1160 0.1384; 0.1138 0.1365 0.3899; 0.1395 0.1203 0.6353; 0.1176 0.1544 0.8842; 0.0905 0.3854 0.1505; 0.1642 0.3935 0.4038; 0.0928 0.3760 0.6549; 0.1679 0.4029 0.9151; 0.1240 0.6642 0.1366; 0.1003 0.6389 0.3967; 0.1437 0.6227 0.6336; 0.1091 0.6366 0.8834; 0.1470 0.8824 0.3736; 0.0916 0.8709 0.6330; 0.1332 0.8939 0.9143; 0.4028 0.1164 0.1394; 0.3602 0.1245 0.3910; 0.3917 0.1165 0.6400; 0.3607 0.1191 0.8906; 0.3436 0.3653 0.1537; 0.4184 0.3555 0.4140; 0.3393 0.3616 0.6528; 0.4131 0.3643 0.8990; 0.3861 0.6220 0.1216; 0.3513 0.6203 0.3779; 0.3907 0.6215 0.6257; 0.3568 0.6205 0.8757; 0.3256 0.8639 0.1504; 0.4041 0.8703 0.3987; 0.3320 0.8616 0.6537; 0.4091 0.8677 0.9012; 0.6485 0.1262 0.1241; 0.6115 0.1358 0.3747; 0.6379 0.1403 0.6255; 0.6090 0.1373 0.8764; 0.5931 0.3873 0.1554; 0.6618 0.3922 0.4111; 0.5853 0.4007 0.6619; 0.6663 0.3926 0.9120; 0.6301 0.6269 0.1373; 0.6014 0.6404 0.3842; 0.6413 0.6380 0.6375; 0.6034 0.6390 0.8891; 0.5954 0.8787 0.1594; 0.6638 0.8969 0.4151; 0.5888 0.8981 0.6654; 0.6838 0.8995 0.9173; 0.8976 0.1174 0.1402; 0.8600 0.1134 0.3883; 0.8914 0.1062 0.6359; 0.8619 0.1090 0.8863; 0.8375 0.3563 0.1589; 0.9139 0.3574 0.4091; 0.8317 0.3498 0.6627; 0.9165 0.3667 0.9034; 0.8813 0.6091 0.1449; 0.8531 0.6165 0.3907; 0.8957 0.6038 0.6400; 0.8590 0.6447 0.8920; 0.8623 0.8612 0.1416; 0.9063 0.8616 0.4095; 0.8380 0.8516 0.6806"}}, "run_times": ["tighter r²SCAN+rVV10 relaxations of the phases in our DFT code, 6 runs (94 atoms): 55 to 104 s each on 8 vCPUs (AMD EPYC 9755, Intel Xeon).", "one route's r²SCAN+rVV10 relaxations and elastic bands in our DFT code, with starts and steps from PET-MAD, 4 runs (94 atoms): 271 to 1,253 s each on 8 vCPUs (AMD EPYC 9755).", "a search for paths with PET-MAD, and its r²SCAN+rVV10 saddles in our DFT code, 2 runs (94 atoms): 1,062 to 1,626 s each on 16 vCPUs (AMD EPYC 9755).", "r²SCAN+rVV10 single points in our DFT code, with a search for lower electronic states and Bader charges (94 atoms): 1,482 s on 8 vCPUs (AMD EPYC 9755).", "the phases, bands and saddle relaxed again in r²SCAN, in our DFT code, with steps from PET-MAD (94 atoms): 1,616 s on 8 vCPUs (AMD EPYC 9755).", "tighter r²SCAN relaxations of the phases in our DFT code (94 atoms): 367 s on 8 vCPUs (AMD EPYC 9755).", "r²SCAN single points in our DFT code, with a search for lower electronic states (94 atoms): 910 s on 8 vCPUs (AMD EPYC 9755).", "the phases, bands and saddle relaxed again in PBEsol, in our DFT code, with steps from PET-MAD (94 atoms): 919 s on 8 vCPUs (AMD EPYC 9755).", "tighter PBEsol relaxations of the phases in our DFT code (94 atoms): 221 s on 8 vCPUs (AMD EPYC 9755).", "PBEsol single points in our DFT code, with a search for lower electronic states (94 atoms): 177 s on 8 vCPUs (AMD EPYC 9755).", "the phases, bands and saddle relaxed again in LDA, in our DFT code, with steps from PET-MAD (94 atoms): 1,414 s on 8 vCPUs (AMD EPYC 9755).", "tighter LDA relaxations of the phases in our DFT code (94 atoms): 145 s on 8 vCPUs (AMD EPYC 9755).", "LDA single points in our DFT code, with a search for lower electronic states (94 atoms): 153 s on 8 vCPUs (AMD EPYC 9755).", "HSE06 single points in our DFT code, with a search for lower electronic states, 2 runs (94 atoms): 13 to 63 s each on one H100.", "r²SCAN+rVV10 single points in our DFT code, with a search for lower electronic states and Berry phases (94 atoms): 1,917 s on 8 vCPUs (AMD EPYC 9755).", "r²SCAN single points in our DFT code, with a search for lower electronic states and Berry phases (94 atoms): 1,511 s on 8 vCPUs (AMD EPYC 9755).", "PBEsol single points in our DFT code, with a search for lower electronic states and Berry phases (94 atoms): 403 s on 8 vCPUs (AMD EPYC 9755).", "LDA single points in our DFT code, with a search for lower electronic states and Berry phases (94 atoms): 426 s on 8 vCPUs (AMD EPYC 9755)."]}